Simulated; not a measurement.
{"formula": "BaPd4BiAs2", "space_group": "P4/mmm", "property": "orbital make-up of the electronic states", "method": {"name": "r²SCAN, with Löwdin's projections of the states", "program": "our DFT code", "known_error": "In our tests on 61 crystals, our DFT code and VASP agreed within 0.05 eV on a centre and 1 point on a share nine times in ten, but another choice of orbitals often changes a share by 10 to 60% of itself, and typically moves a centre by 0.1 eV, or by 0.3 for an early metal's d and 0.7 for a metal's p."}, "notes": ["Our DFT code projects the states on free atoms' orbitals, made orthogonal by Löwdin's method, and our own script averages over energy, so counts and shares are approximate.", "A shell's centre is the mean energy of the middle 80% of its filled states, over all its element's atoms, and its marks are the means around their 10% and 90% points. Its count includes its share of the bonds, so a formally empty shell has one too.", "Energies are from the Fermi level, and states are counted down to −12 eV, or −17 for Ba 5p, Bi 6s, Bi 6p, As 4s and As 4p. A shell may have gaps between its marks, so its centre is a mean and needn't be a level. Weight in a distant band can pull a mark far out, and the centre too.", "Densities of states are of both spins, and are converged to about 5%, except beside narrow peaks and in dips. Those at the Fermi level are averaged over about 0.1 eV, so beside a steep edge they take in its tail.", "The rest of the states lies in shells that aren't named, such as most elements' outer s, or in no orbital, as between the atoms. Most metals' empty p shells aren't projected on, so their neighbours' counts and shares take in part of that weight.", "The empty d shell of Ba is projected on for the shares, and not for the counts.", "The d shell of Ba is wide enough to take in part of the neighbours' states, so its weight at the Fermi level can be too high.", "These states are calculated without spin–orbit coupling, which would split Ba 5p and Bi 6p."], "structure": {"cell": {"a": 4.284, "c": 9.734}, "sites": [["Ba", "1a", 0, 0, 0], ["Pd", "4i", 0, 0.5, 0.3129], ["Bi", "1b", 0, 0, 0.5], ["As", "2h", 0.5, 0.5, 0.1873]], "relaxed_in": "r²SCAN", "starting_structure": "a calculated one from the Alexandria database"}, "values": {"filled_shells": {"Ba 5p": {"electrons_per_atom": 6.0, "centre_eV": -13.95, "lower_mark_eV": -14.2, "upper_mark_eV": -13.3}, "Pd 4d": {"electrons_per_atom": 9.3, "centre_eV": -3.19, "lower_mark_eV": -4.9, "upper_mark_eV": -1.6}, "Bi 6s": {"electrons_per_atom": 1.8, "centre_eV": -11.25, "lower_mark_eV": -12.2, "upper_mark_eV": -3.7}, "Bi 6p": {"electrons_per_atom": 3.1, "centre_eV": -3.79, "lower_mark_eV": -5.4, "upper_mark_eV": -0.8}, "As 4s": {"electrons_per_atom": 1.7, "centre_eV": -11.32, "lower_mark_eV": -12.0, "upper_mark_eV": -6.2}, "As 4p": {"electrons_per_atom": 3.9, "centre_eV": -3.35, "lower_mark_eV": -5.3, "upper_mark_eV": -0.5}}, "states_at_the_fermi_level_per_eV_per_atom": 0.53, "mean_states_per_eV_per_atom_in_ranges_from_the_fermi_level": {"−1.5 to 0 eV": 0.59, "−0.3 to 0 eV": 0.6, "0 to 0.3 eV": 0.54, "0 to 1.5 eV": 0.46}, "shares_at_the_fermi_level_percent": {"Pd 4d": 39, "As 4p": 31, "Bi 6p": 12, "Ba 5d": 8, "Bi 6s": 1, "As 4s": 1, "the rest": 8}, "states_at_the_fermi_level_per_eV_per_atom_of_its_element": {"Ba 5d": 0.33, "Pd 4d": 0.42, "Bi 6s": 0.046, "Bi 6p": 0.52, "As 4s": 0.023, "As 4p": 0.67}}, "ground_state": {"method": "r²SCAN", "program": "our DFT code", "energy_above_hull_meV_per_atom": 90, "magnetic_order": "none"}, "notes_on_the_results": {"notes": ["Within 1.5 eV of the Fermi level the density of states, per eV and atom and averaged over about 0.1 eV, is highest (0.85) at −0.50 eV. It stays above half of that from −0.88 to +0.78 eV. Within 1.5 eV of the Fermi level it is lowest (0.31) at +1.35 eV."]}, "run_times": {"this_property": ["Our DFT code, r²SCAN single point with density of states, 2 runs (8 atoms, 256 k-points, 1,575-point k-mesh for the density of states): 10 to 17 s each on 16 vCPUs.", "Of these, the runs added for the analysis of the shells (methods run: r²SCAN) used 2.7 vCPU-minutes.", "Of these, the runs added for the analysis of the Fermi level (methods run: r²SCAN) used 4.5 vCPU-minutes.", "A calculation may also rest on runs that weren't added for it."]}}